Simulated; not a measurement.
{"formula": "Na6IrO6(O2)", "space_group": "P-1", "property": "orbital make-up of the electronic states", "method": {"name": "r²SCAN, with Löwdin's projections of the states", "program": "our DFT code", "known_error": "In our tests on 61 crystals, our DFT code and VASP agreed within 0.05 eV on a centre and 1 point on a share nine times in ten, but another choice of orbitals often changes a share by 10 to 60% of itself, and typically moves a centre by 0.1 eV, or by 0.3 for an early metal's d and 0.7 for a metal's p."}, "notes": ["Our DFT code projects the states on free atoms' orbitals, made orthogonal by Löwdin's method, and our own script averages over energy, so counts and shares are approximate.", "A shell's centre is the mean energy of the middle 80% of its filled states, over all its element's atoms, and its marks are the means around their 10% and 90% points. Its count includes its share of the bonds, so a formally empty shell has one too.", "What a shell has below the lowest energy that is counted, as in the 2s bands of N, O and F, is left out, so its count can be short.", "Energies are from the Fermi level, and states are counted down to −12 eV. A shell may have gaps between its marks, so its centre is a mean and needn't be a level. Weight in a distant band can pull a mark far out, and the centre too.", "Densities of states are of both spins, and are converged to about 5%, except beside narrow peaks and in dips. Those at the Fermi level are averaged over about 0.1 eV, so beside a steep edge they take in its tail.", "The rest of the states lies in shells that aren't named, such as most elements' outer s, or in no orbital, as between the atoms. Most metals' empty p shells aren't projected on, so their neighbours' counts and shares take in part of that weight.", "These states are calculated without spin–orbit coupling, which would split Ir 5d.", "The remaining notes are on the crystal's structure and ground state.", "The ground state's two gaps alone don't show whether spin–orbit coupling has inverted the bands.", "The magnetic orders were compared without spin–orbit coupling, which is strong on Ir, and can change which is lowest.", "r²SCAN can give a metal moments that are too large, or that the real one lacks, and can choose the wrong order."], "caution": "The crystal's structure or ground state is in some doubt; see the notes after the results.", "values": {"filled_shells": {"Ir 5d": {"electrons_per_atom": 5.8, "centre_eV": -5.72, "lower_mark_eV": -6.4, "upper_mark_eV": -1.9}, "O 2p": {"electrons_per_atom": 4.8, "centre_eV": -2.86, "lower_mark_eV": -6.4, "upper_mark_eV": -0.8}}, "states_at_the_fermi_level_per_eV_per_atom": 0.28, "mean_states_per_eV_per_atom_in_ranges_from_the_fermi_level": {"−1.5 to 0 eV": 0.55, "−0.3 to 0 eV": 0.39, "0 to 0.3 eV": 0.22, "0 to 1.5 eV": 0.22}, "shares_at_the_fermi_level_percent": {"O 2p": 63, "Ir 5d": 33, "the rest": 4}, "states_at_the_fermi_level_per_eV_per_atom_of_its_element": {"Ir 5d": 1.4, "O 2p": 0.33}}, "structure": {"cell": {"a": 5.713, "b": 5.757, "c": 5.887, "alpha": 95.21, "beta": 103.7, "gamma": 100.19}, "sites": [["Na", "2i", 0.1422, 0.557, 0.2666], ["Na", "2i", 0.281, 0.1023, 0.57], ["Na", "2i", 0.4242, 0.7327, 0.9039], ["Ir", "1a", 0, 0, 0], ["O", "2i", 0.0524, 0.8297, 0.7316], ["O", "2i", 0.1746, 0.287, 0.932], ["O", "2i", 0.3056, 0.9412, 0.1951], ["O", "2i", 0.4422, 0.4994, 0.5861]], "relaxed_in": "r²SCAN", "starting_structure": "a calculated one from the Alexandria database"}, "ground_state": {"method": "r²SCAN", "program": "our DFT code", "energy_above_hull_meV_per_atom": 27, "magnetic_order": "ferromagnetic"}, "notes_on_the_results": {"notes": ["Within 1.5 eV of the Fermi level the density of states, per eV and atom and averaged over about 0.1 eV, is highest (1.21) at −1.20 eV. It stays above half of that from −2.23 to −1.07 eV, which reaches beyond those 1.5 eV. Within 1.5 eV of the Fermi level it is lowest (0.000) at the upper end of that range.", "The remaining notes are on the crystal's structure and ground state.", "The crystal's relaxation moved far from the starting structure.", "The crystal's relaxation began in space group R-3 with 15 atoms in the primitive cell, and didn't keep that symmetry.", "The crystal's O₂ or O₃ groups have unpaired electrons, which r²SCAN spreads into a band. The superoxides of K, Rb and Cs are really insulators (Kováčik et al., 2012, arXiv:1206.1423), and this crystal may well be one too."]}, "run_times": {"this_property": ["Our DFT code, r²SCAN single point with density of states (15 atoms, 7×7×7 k-mesh, 12×12×12 k-mesh for the density of states, spin-polarised): 4.3 min on 16 vCPUs (Intel Xeon)."]}}